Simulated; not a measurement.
{"formula": "C26H36N2O2", "space_group": "P-1", "property": "Bader charges", "method": {"name": "r²SCAN+rVV10, with Bader's analysis of the density", "program": "our DFT code", "known_error": "In our tests on over 100 crystals, our DFT code's and VASP's mean charges of an element differed by 0.01 e in the median, and by about 0.3 e at most, in perchlorates, where our DFT code's match a calculation with all the electrons."}, "notes": ["Sites are numbered by element in the order of the structure's list, and are given only where an element's atoms differ by 0.05 e or more.", "A Bader charge is not an oxidation state: in a salt it's usually smaller, and in an alloy it also counts how the atoms share the space.", "Our own script averages the atoms' charges, and gives any maximum of the density on a bond between two like atoms of a non-metal or metalloid to those atoms.", "The remaining notes are on the crystal's structure and ground state.", "In a crystal of molecules, the gap in r²SCAN+rVV10 was typically 35 to 45% narrower than by G₀W₀ in our tests."], "values": {"mean_charges_e": {"C": 0.1, "H": 0.05, "O": -1.22, "N": -1.08}, "charges_of_unlike_sites_e": {"C1": 0.0, "C2": 0.33, "C3": 0.33, "C4": 0.0, "C5": -0.04, "C6": -0.03, "C7": 0.01, "C8": 0.31, "C9": 0.0, "C10": -0.02, "C11": -0.05, "C12": 0.0, "C13": 0.51, "H1": 0.02, "H2": 0.02, "H3": 0.01, "H4": 0.06, "H5": 0.03, "H6": 0.04, "H7": 0.01, "H8": 0.01, "H9": 0.0, "H10": 0.01, "H11": 0.01, "H12": 0.03, "H13": 0.05, "H14": 0.03, "H15": 0.6, "H16": 0.0, "H17": 0.01, "H18": 0.01}, "mean_basin_volumes_Å3": {"C": 9.0, "H": 6.3, "O": 16.1, "N": 9.5}}, "structure": {"cell": {"a": 5.228, "b": 7.395, "c": 13.481, "alpha": 84.51, "beta": 82.65, "gamma": 84.83}, "sites": [["C", "2i", 0.0161, 0.265, 0.4689], ["C", "2i", 0.0227, 0.9336, 0.5461], ["C", "2i", 0.057, 0.9531, 0.2839], ["C", "2i", 0.1462, 0.4746, 0.7834], ["C", "2i", 0.226, 0.8715, 0.1097], ["C", "2i", 0.2566, 0.8597, 0.211], ["C", "2i", 0.2972, 0.2857, 0.425], ["C", "2i", 0.3213, 0.1783, 0.3334], ["C", "2i", 0.3591, 0.3482, 0.8216], ["C", "2i", 0.3563, 0.7914, 0.9324], ["C", "2i", 0.3965, 0.3306, 0.9229], ["C", "2i", 0.3969, 0.777, 0.0411], ["C", "2i", 0.4653, 0.7485, 0.2451], ["H", "2i", -0.0092, 0.5017, 0.8436], ["H", "2i", 0.0237, 0.7043, 0.4529], ["H", "2i", 0.0496, 0.9345, 0.7572], ["H", "2i", 0.0853, 0.1425, 0.6833], ["H", "2i", 0.0636, 0.4199, 0.7234], ["H", "2i", 0.0632, 0.9563, 0.0838], ["H", "2i", 0.1139, 0.6422, 0.5735], ["H", "2i", 0.2184, 0.9476, 0.564], ["H", "2i", 0.167, 0.7472, 0.9233], ["H", "2i", 0.2195, 0.6051, 0.7523], ["H", "2i", 0.2377, 0.2607, 0.2714], ["H", "2i", 0.2607, 0.4056, 0.9751], ["H", "2i", 0.343, 0.4269, 0.4064], ["H", "2i", 0.3645, 0.9316, 0.899], ["H", "2i", 0.3806, 0.832, 0.3743], ["H", "2i", 0.4269, 0.2236, 0.4784], ["H", "2i", 0.5029, 0.7059, 0.8895], ["H", "2i", 0.52, 0.1325, 0.3055], ["O", "2i", 0.5012, 0.2692, 0.6557], ["N", "2i", 0.1691, 0.0198, 0.3666]], "relaxed_in": "r²SCAN+rVV10", "starting_structure": "a measured one from the Crystallography Open Database"}, "ground_state": {"method": "r²SCAN+rVV10", "program": "our DFT code", "energy_above_hull_meV_per_atom": 119, "magnetic_order": "none"}, "notes_on_the_results": {"notes": ["The remaining notes are on the crystal's structure and ground state.", "Its volume ends 6% smaller than in the measured structure from which it began. The calculation leaves out thermal and zero-point expansion."]}, "run_times": {"this_property": ["Our DFT code, r²SCAN+rVV10 single point with Bader charges (66 atoms, 84 k-points): 38 s on 16 vCPUs (AMD EPYC)."]}}